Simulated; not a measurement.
{"material": "amorphous SiO₂/largely crystalline HfO₂ with an oxide layer of 75% Lu and 25% Dy", "family": "dipole layers between amorphous silica and largely crystalline hafnia", "design": {"dopant": "Dy", "codopant": "Lu", "share": 75}, "added_cations_1e14_per_cm2": {"Dy": 1.81, "Lu": 5.44}, "method": "Learned potentials made this structure. NEP89 quenched the two films, and PET-MAD relaxed them, and then, with every mass set to 25 u, melted the middle of the stack at 5000 K, held it at 3200 K for 4.5 ps, cooled it to 1400 K in 9 ps and then to 100 K, and relaxed it. r²SCAN in our DFT code at 500 eV (PAW, Γ point, dipole correction) then relaxed it for up to 12 steps, towards 0.12 eV/Å. Atoms tagged 0 stayed where the potentials put them, and those tagged 2 moved as one body. The undoped stacks' and crystalline oxides' values were calculated beforehand in our DFT code, with the same PAW files. A threshold shift is the vacuum step of a blank, which is the same stack with a layer of HfO₂, less this stack's. The learned potential is poor for open 4f shells, so it melted Y in place of Dy, and only the DFT relaxation tells the two apart. There Dy is trivalent, with its 4f electrons held in the core, so their levels are left out of the gap.", "check_against_measurements": "This method missed its check: for six elements, differences between mean shifts were 0.32 V off, where 0.25 was allowed and predicting no change gives 0.44. That supports a large change's direction, and not its size. The other quantities are unchecked. Measured with Dy alone, in other stacks: about −0.25 V from a 1 nm cap, of which an unknown share reached the interface (Van Elshocht et al., Journal of Vacuum Science and Technology B 27, 209, 2009). No measured shift was compared for Lu.", "limits": "There is no silicon channel, gate metal or fixed charge, and the layer was put at the interface by hand. The potentials have no explicit long-range electrostatics. PET-MAD's energies favour large dipoles more than r²SCAN's do, so it probably exaggerates differences between layers. The slab's free faces can set its gap. The melt's height is fixed by an assumed volume for each oxide, which the added thickness mostly repeats.", "note": "This is one small glass. Its step scatters from glass to glass by 0.6 to 1.2 V, depending on the layer, so only the mean of many is a prediction. A state's shares are as our DFT code divides it among the atoms, and another division would give other shares.", "caution": "Some of these results are doubtful; see the notes after them.", "zero_of_the_shifts": "The blank only adds HfO₂ to HfO₂, which should shift nothing, yet its vacuum step lies 0.26 ± 0.05 V from that of the stack with no layer, for an unknown cause. So the zero of these shifts is unsure by about that much, and those from the blank were mostly more negative than the measured ones.", "threshold_shift_of_all_cells_V": {"mean": -0.384, "standard_error": 0.072, "cells": 127, "mean_from_the_stack_with_no_layer": -0.117}, "r2SCAN": {"vacuum_step_hafnia_less_silica_eV": -0.884, "slab_gap_eV": 3.785, "highest_filled_state_shares": {"O": 0.91, "Si": 0.0, "Hf": 0.03, "Lu": 0.06, "Dy": 0.0}, "lowest_empty_state_shares": {"O": 0.47, "Si": 0.07, "Hf": 0.42, "Lu": 0.01, "Dy": 0.03}, "threshold_shift_V": 0.0, "largest_force_left_eV_per_angstrom": 0.089, "dopants": {"Dy": {"effective_coordination_number": 5.3, "oxygen_bond_angstrom": 2.231, "share_of_its_oxygens_on_Si": 0.09, "share_of_its_oxygens_on_Hf": 0.73}, "Lu": {"effective_coordination_number": 5.9, "oxygen_bond_angstrom": 2.241, "share_of_its_oxygens_on_Si": 0.04, "share_of_its_oxygens_on_Hf": 0.84}}, "Si_O_Si_bridges": 47, "oxygens_on_one_Si": 2, "O_O_bonds": 0}, "structure_from_the_learned_potentials": {"cell_angstrom": [10.5, 10.5, 29.0], "elements": "O Si O O O O Si O O O Si O O Si O O Si Si Si O O Si O O O Si Si O Si O O O Si O O Si Si O O Si O Si O Si O O O O Si Si O O Si O O Si O O Si O O O O O O O Si O O O Si O O O Hf O O O O O Hf O O Hf O O Hf O O O Hf O O O Hf O O O Hf O Hf O O O O O O O O O O O Hf O O Hf Hf Hf O O Hf O O Hf Hf Hf Hf Hf Hf Hf O O O Hf Hf Hf O O O O O O Hf O O Lu O O Lu O O Lu O O Lu Lu Dy Dy O O Lu O O O", "tags": "01001000101100110111010010110011010010011000100000010010000101110110111111221222111211221221211221211122211212222211212222212122211111112111121211111111111111111111", "positions_angstrom": [[7.891, 5.193, 6.307], [9.315, 1.785, 10.411], [6.822, 0.282, 8.037], [1.609, 0.13, 7.988], [1.888, 1.644, 10.269], [0.536, 1.276, 5.866], [8.693, 3.921, 6.972], [8.406, 7.182, 8.009], [3.431, 9.207, 11.973], [0.491, 7.145, 7.901], [8.808, 4.708, 10.079], [7.809, 1.681, 9.863], [2.058, 3.404, 5.357], [9.74, 7.282, 8.947], [9.69, 6.102, 10.085], [7.078, 8.938, 9.887], [4.563, 2.6, 8.246], [2.421, 8.081, 11.336], [2.071, 5.135, 11.531], [9.411, 3.361, 10.944], [5.439, 8.671, 7.74], [9.95, 9.328, 11.125], [3.94, 5.146, 5.219], [1.858, 6.798, 5.628], [2.365, 5.311, 9.886], [4.308, 0.776, 5.917], [5.98, 5.799, 11.182], [0.909, 8.727, 11.488], [6.03, 9.64, 8.891], [7.02, 7.79, 5.834], [6.037, 9.843, 12.109], [3.993, 1.22, 11.87], [7.302, 1.797, 8.303], [9.759, 8.771, 9.616], [4.41, 7.724, 5.473], [0.564, 7.515, 6.305], [7.065, 8.719, 11.496], [9.622, 7.086, 5.677], [4.414, 2.258, 5.169], [3.186, 2.359, 10.999], [9.822, 0.523, 11.411], [1.221, 1.483, 8.79], [6.127, 2.892, 8.344], [3.434, 6.524, 5.955], [7.329, 5.022, 10.606], [3.928, 3.719, 7.291], [5.436, 10.142, 5.56], [4.317, 1.161, 7.509], [8.194, 6.815, 6.428], [3.628, 3.622, 5.702], [8.135, 2.38, 7.019], [2.579, 6.636, 12.072], [0.884, 2.815, 6.287], [3.536, 6.479, 7.564], [10.141, 1.5, 9.063], [1.424, 10.497, 6.366], [8.848, 4.271, 8.532], [2.868, 0.084, 5.629], [5.616, 8.594, 6.124], [0.675, 4.918, 12.27], [0.703, 9.109, 6.047], [6.521, 7.244, 11.753], [2.868, 3.69, 11.857], [4.828, 10.21, 9.846], [10.112, 3.799, 6.198], [4.083, 2.766, 9.743], [3.454, 6.378, 9.22], [1.507, 2.741, 7.803], [4.92, 6.055, 9.923], [8.633, 8.885, 12.015], [4.589, 10.25, 11.458], [2.898, 7.831, 9.79], [10.15, 0.806, 20.046], [8.681, 8.968, 18.42], [10.104, 0.609, 22.302], [8.356, 9.992, 22.015], [2.68, 9.006, 16.558], [6.604, 9.67, 23.827], [8.355, 7.269, 21.823], [8.352, 2.019, 21.816], [2.907, 9.855, 14.796], [1.335, 3.476, 18.073], [8.412, 6.227, 18.009], [4.853, 8.523, 23.404], [8.526, 1.049, 18.128], [8.735, 2.054, 14.039], [1.353, 8.525, 23.408], [1.352, 4.746, 22.018], [10.064, 0.579, 16.094], [4.853, 9.993, 22.012], [8.353, 3.27, 23.402], [4.539, 0.806, 18.191], [8.354, 4.744, 22.015], [4.57, 6.174, 17.988], [8.219, 7.349, 19.626], [3.105, 1.978, 23.771], [3.108, 7.229, 23.78], [6.572, 8.595, 19.867], [6.604, 5.858, 22.306], [3.16, 6.018, 20.186], [10.141, 10.297, 18.091], [1.093, 9.746, 13.968], [4.851, 4.745, 22.016], [6.6, 7.23, 23.775], [6.602, 1.978, 23.769], [5.154, 3.459, 18.389], [1.509, 0.928, 17.996], [4.85, 7.27, 21.82], [3.057, 3.35, 19.874], [4.851, 2.019, 21.816], [10.1, 1.976, 23.774], [1.353, 9.994, 22.015], [3.103, 0.609, 22.3], [1.35, 7.272, 21.825], [4.578, 8.882, 14.679], [8.506, 2.258, 19.694], [8.355, 8.522, 23.406], [4.508, 7.536, 16.139], [3.102, 9.671, 23.828], [1.35, 2.021, 21.818], [4.852, 3.27, 23.401], [10.105, 9.669, 23.831], [10.101, 7.227, 23.784], [1.499, 7.231, 19.7], [10.103, 5.86, 22.309], [1.341, 2.219, 19.687], [1.352, 3.272, 23.404], [6.605, 0.607, 22.3], [3.102, 5.86, 22.308], [10.208, 0.639, 14.128], [10.109, 6.418, 20.117], [5.425, 5.03, 12.452], [0.996, 8.942, 18.748], [4.674, 2.078, 19.745], [4.922, 7.41, 19.649], [3.114, 4.666, 18.269], [6.602, 4.418, 23.829], [6.578, 6.039, 20.068], [6.601, 1.196, 20.048], [8.122, 3.542, 18.173], [3.004, 0.794, 20.186], [10.103, 4.417, 23.831], [3.018, 9.868, 18.388], [3.101, 4.418, 23.831], [10.084, 3.81, 15.975], [4.918, 2.113, 16.464], [6.605, 0.83, 16.424], [3.24, 1.152, 15.474], [10.07, 4.807, 18.119], [1.52, 6.007, 18.126], [3.322, 3.694, 16.454], [6.661, 10.166, 18.269], [4.908, 8.753, 17.934], [10.137, 3.418, 19.905], [8.157, 2.249, 16.214], [5.129, 5.022, 14.525], [10.065, 3.799, 13.753], [6.584, 5.089, 17.577], [0.917, 2.155, 14.067], [3.554, 6.179, 15.173], [1.568, 2.45, 16.214], [6.138, 6.422, 15.77], [3.199, 8.525, 19.857], [6.356, 3.616, 15.759]]}, "structure_after_r2SCAN": {"cell_angstrom": [10.5, 10.5, 29.0], "elements": "O Si O O O O Si O O O Si O O Si O O Si Si Si O O Si O O O Si Si O Si O O O Si O O Si Si O O Si O Si O Si O O O O Si Si O O Si O O Si O O Si O O O O O O O Si O O O Si O O O Hf O O O O O Hf O O Hf O O Hf O O O Hf O O O Hf O O O Hf O Hf O O O O O O O O O O O Hf O O Hf Hf Hf O O Hf O O Hf Hf Hf Hf Hf Hf Hf O O O Hf Hf Hf O O O O O O Hf O O Lu O O Lu O O Lu O O Lu Lu Dy Dy O O Lu O O O", "tags": "01001000101100110111010010110011010010011000100000010010000101110110111111221222111211221221211221211122211212222211212222212122211111112111121211111111111111111111", "positions_angstrom": [[7.891, 5.193, 6.307], [9.308, 1.793, 10.395], [6.822, 0.282, 8.037], [1.609, 0.13, 7.988], [1.889, 1.622, 10.27], [0.536, 1.276, 5.866], [8.693, 3.921, 6.972], [8.406, 7.182, 8.009], [3.431, 9.219, 11.918], [0.491, 7.145, 7.901], [8.807, 4.718, 10.065], [7.804, 1.689, 9.86], [2.058, 3.404, 5.357], [9.74, 7.282, 8.947], [9.667, 6.118, 10.079], [7.071, 8.898, 9.863], [4.563, 2.6, 8.246], [2.454, 8.065, 11.281], [2.122, 5.149, 11.427], [9.424, 3.372, 10.911], [5.439, 8.671, 7.74], [9.978, 9.294, 11.107], [3.94, 5.146, 5.219], [1.858, 6.798, 5.628], [2.451, 5.297, 9.805], [4.308, 0.776, 5.917], [5.977, 5.81, 11.129], [0.919, 8.629, 11.419], [6.03, 9.64, 8.891], [7.02, 7.79, 5.834], [6.085, 9.849, 12.06], [3.997, 1.207, 11.882], [7.302, 1.797, 8.303], [9.756, 8.786, 9.586], [4.41, 7.724, 5.473], [0.564, 7.515, 6.305], [7.087, 8.695, 11.473], [9.622, 7.086, 5.677], [4.414, 2.258, 5.169], [3.182, 2.342, 11.0], [9.814, 0.513, 11.38], [1.221, 1.483, 8.79], [6.127, 2.892, 8.344], [3.434, 6.524, 5.955], [7.338, 5.011, 10.621], [3.928, 3.719, 7.291], [5.436, 10.142, 5.56], [4.317, 1.161, 7.509], [8.194, 6.815, 6.428], [3.628, 3.622, 5.702], [8.135, 2.38, 7.019], [2.686, 6.619, 11.987], [0.884, 2.815, 6.287], [3.536, 6.479, 7.564], [10.138, 1.511, 9.052], [1.424, 10.497, 6.366], [8.848, 4.271, 8.532], [2.868, 0.084, 5.629], [5.616, 8.594, 6.124], [0.67, 5.056, 12.04], [0.703, 9.109, 6.047], [6.545, 7.222, 11.761], [2.839, 3.686, 11.824], [4.836, 10.226, 9.837], [10.112, 3.799, 6.198], [4.084, 2.736, 9.745], [3.509, 6.403, 9.189], [1.507, 2.741, 7.803], [5.001, 6.124, 9.828], [8.657, 8.849, 11.978], [4.624, 10.247, 11.45], [2.934, 7.849, 9.737], [10.152, 1.123, 19.614], [8.687, 9.28, 18.012], [10.1, 0.915, 21.854], [8.353, 10.299, 21.567], [2.659, 9.369, 16.153], [6.601, 9.977, 23.379], [8.351, 7.575, 21.375], [8.348, 2.326, 21.367], [2.906, 10.174, 14.392], [1.393, 3.822, 17.627], [8.395, 6.548, 17.542], [4.85, 8.83, 22.956], [8.522, 1.363, 17.704], [8.659, 2.3, 13.667], [1.349, 8.831, 22.96], [1.349, 5.053, 21.569], [10.051, 0.834, 15.706], [4.849, 10.3, 21.564], [8.349, 3.576, 22.953], [4.521, 1.126, 17.765], [8.35, 5.05, 21.567], [4.58, 6.503, 17.566], [8.221, 7.643, 19.178], [3.101, 2.284, 23.323], [3.104, 7.535, 23.332], [6.576, 8.895, 19.451], [6.6, 6.164, 21.858], [3.15, 6.312, 19.727], [10.14, 10.612, 17.68], [1.094, 10.095, 13.554], [4.847, 5.052, 21.568], [6.596, 7.536, 23.327], [6.599, 2.284, 23.321], [5.1, 3.787, 17.958], [1.5, 1.266, 17.56], [4.846, 7.577, 21.372], [3.048, 3.669, 19.467], [4.847, 2.326, 21.367], [10.096, 2.283, 23.326], [1.349, 10.301, 21.566], [3.099, 0.915, 21.852], [1.346, 7.579, 21.377], [4.669, 9.348, 14.367], [8.508, 2.57, 19.266], [8.351, 8.829, 22.958], [4.568, 7.924, 15.744], [3.098, 9.977, 23.38], [1.346, 2.328, 21.37], [4.848, 3.576, 22.953], [10.101, 9.976, 23.383], [10.097, 7.534, 23.335], [1.486, 7.55, 19.254], [10.099, 6.166, 21.861], [1.342, 2.546, 19.246], [1.348, 3.579, 22.955], [6.601, 0.913, 21.852], [3.098, 6.167, 21.86], [10.173, 0.926, 13.752], [10.099, 6.718, 19.664], [5.283, 5.018, 12.302], [1.001, 9.272, 18.34], [4.659, 2.399, 19.309], [4.923, 7.727, 19.223], [3.122, 5.009, 17.87], [6.599, 4.725, 23.381], [6.575, 6.339, 19.618], [6.594, 1.514, 19.608], [8.087, 3.854, 17.783], [2.994, 1.108, 19.745], [10.099, 4.724, 23.383], [3.002, 10.187, 17.986], [3.098, 4.725, 23.383], [10.029, 4.087, 15.632], [4.905, 2.368, 16.035], [6.585, 1.09, 16.011], [3.189, 1.49, 15.032], [10.06, 5.116, 17.679], [1.519, 6.346, 17.68], [3.378, 4.087, 15.911], [6.676, 10.48, 17.882], [4.899, 9.09, 17.542], [10.147, 3.728, 19.444], [8.107, 2.534, 15.83], [4.782, 5.215, 14.35], [9.888, 4.093, 13.459], [6.566, 5.385, 17.158], [0.814, 2.491, 13.689], [3.412, 6.714, 14.833], [1.564, 2.79, 15.773], [6.044, 6.648, 15.34], [3.192, 8.825, 19.438], [6.345, 3.878, 15.409]]}, "notes_on_the_results": {"known_limit": "Where our DFT code holds a lanthanide's 4f shell in the core, it uses pslibrary's PAW files with an added f projector. That projector was set by agreement with VASP, so a repeat in VASP isn't wholly independent. "}, "run_times": ["melt and quench of 2 cells with the learned potential PET-MAD, 64 runs (164 atoms): 2,667 to 5,602 s each on 4 vCPUs (AMD EPYC, Intel Xeon).", "r²SCAN relaxation in our DFT code, 127 runs (164 atoms): 112 to 2,844 s each on 16 vCPUs (AMD EPYC, Intel Xeon).", "HSE06 single point in our DFT code, 4 runs (164 atoms): 563 to 2,771 s each on 16 vCPUs (AMD EPYC, Intel Xeon)."]}